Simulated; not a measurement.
{"formula": "BaMgVF6", "space_group": "P-31c", "property": "electronic permittivity and Born charges", "method": {"name": "HSE06 perturbation theory, with the ions held, on the structure from r²SCAN+U (U = 1 eV on V), in its magnetic order", "program": "dft", "known_error": "In our tests of HSE06 on 15 magnetic insulators, beside four in which it gave no value or didn't finish, the electronic permittivity was typically 6% from the measured one, and no crystal's mean error was much over 10%, except in two compounds of Eu, whose values were 20 and 51% too high."}, "notes": ["The indices and the reflectance, at normal incidence, hold well below the gap and above the vibrations, and the polarisability is by Clausius and Mossotti's relation. A single permittivity is a mean over directions, and the single index and the reflectance follow from the mean electronic permittivity. The principal indices are listed lowest first, and the birefringence is their spread.", "Tensors have x along a and y in the plane of a and b, and a Born tensor is that of the atom at its site's listed position, with a row for each direction of the field.", "The structure's stability wasn't tested in HSE06.", "The remaining notes are on the crystal's structure and ground state.", "In our tests on five chlorides and bromides, the gap in r²SCAN with a U was up to 1.5 eV too narrow. We have tested no fluoride, whose gap may be several eV too narrow.", "r²SCAN+U can choose the wrong magnetic order, or give one to a crystal that really has none."], "caution": "The crystal's structure or ground state is in some doubt; see the notes after the results.", "structure": {"cell": {"a": 5.41, "c": 11.091}, "sites": [["Ba", "2b", 0, 0, 0], ["Mg", "2c", "1/3", "2/3", 0.25], ["V", "2d", "2/3", "1/3", 0.25], ["F", "12i", 0.0132, 0.3782, 0.1498]], "relaxed_in": "r²SCAN+U (U = 1 eV on V)", "starting_structure": "a calculated one from the Alexandria database"}, "values": {"electronic_permittivity": 2.07, "refractive_index": 1.44, "principal_refractive_indices": [1.438, 1.438, 1.442], "birefringence": 0.004, "reflectance_below_the_gap": 0.032, "electronic_polarisability_Å3_per_formula_unit": 8.83, "electronic_permittivity_tensor": [[2.07, 0, 0], [0, 2.07, 0], [0, 0, 2.08]], "born_charges_e": [{"site": "Ba", "mean": 2.61, "tensor": [[2.46, -0.05, 0], [0.05, 2.46, 0], [0, 0, 2.91]]}, {"site": "Mg", "mean": 2.01, "tensor": [[2.13, 0, 0], [0, 2.13, 0], [0, 0, 1.78]]}, {"site": "V", "mean": 1.95, "tensor": [[2.07, 0, 0], [0, 2.07, 0], [0, 0, 1.72]]}, {"site": "F", "mean": -1.1, "tensor": [[-1.22, 0.01, 0.3], [-0.01, -1.0, -0.25], [0.31, -0.26, -1.07]]}]}, "ground_state": {"method": "r²SCAN+U", "program": "dft", "energy_above_hull_meV_per_atom": 30, "magnetic_order": "ferromagnetic", "kind_of_order_is_decided_in_this_method": false}, "notes_on_the_results": {"notes": ["The remaining notes are on the crystal's structure and ground state.", "The magnetic order is undecided, since the lowest states are too close to rank with confidence.", "The gap depends on the order: in r²SCAN+U and on the same k-points, another state, with opposed spins and no net moment, has a gap that is 0.10 eV wider."]}, "run_times": {"this_property": ["HSE06 single point (18 atoms, 32 k-points, spin-polarised): 45 s on 16 vCPUs (Intel Xeon).", "HSE06 DFPT permittivity and Born charges with their ground state (18 atoms, 32 k-points, further k-points of its own for the field's response, spin-polarised): 3.5 min on 32 vCPUs (Intel Xeon).", "Together these used 2.1 vCPU-hours."]}}